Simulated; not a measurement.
{"formula": "Y5Ni2Se2", "space_group": "Cmce", "property": "orbital make-up of the electronic states", "method": {"name": "r²SCAN, with Löwdin's projections of the states", "program": "our DFT code", "known_error": "In our tests on 61 crystals, our DFT code and VASP agreed within 0.05 eV on a centre and 1 point on a share nine times in ten, but another choice of orbitals often changes a share by 10 to 60% of itself, and typically moves a centre by 0.1 eV, or by 0.3 for an early metal's d and 0.7 for a metal's p."}, "notes": ["Our DFT code projects the states on free atoms' orbitals, made orthogonal by Löwdin's method, and our own script averages over energy, so counts and shares are approximate.", "A shell's centre is the mean energy of the middle 80% of its filled states, over all its element's atoms, and its marks are the means around their 10% and 90% points. Its count includes its share of the bonds, so a formally empty shell has one too.", "Energies are from the Fermi level, and states are counted down to −12 eV, or −17 for Y 4d and Se 4p. A shell may have gaps between its marks, so its centre is a mean and needn't be a level. Weight in a distant band can pull a mark far out, and the centre too.", "Densities of states are of both spins, and are converged to about 5%, except beside narrow peaks and in dips. Those at the Fermi level are averaged over about 0.1 eV, so beside a steep edge they take in its tail.", "The rest of the states lies in shells that aren't named, such as most elements' outer s, or in no orbital, as between the atoms. Most metals' empty p shells aren't projected on, so their neighbours' counts and shares take in part of that weight.", "The d shell of Y is wide enough to take in part of the neighbours' states, so its weight in the filled states and at the Fermi level can be too high.", "These states are calculated without spin–orbit coupling, which would split Se 4p."], "values": {"filled_shells": {"Y 4d": {"electrons_per_atom": 2.1, "centre_eV": -2.15, "lower_mark_eV": -5.8, "upper_mark_eV": -0.2}, "Ni 3d": {"electrons_per_atom": 8.8, "centre_eV": -1.96, "lower_mark_eV": -2.4, "upper_mark_eV": -1.4}, "Se 4p": {"electrons_per_atom": 4.7, "centre_eV": -4.61, "lower_mark_eV": -5.5, "upper_mark_eV": -3.1}}, "states_at_the_fermi_level_per_eV_per_atom": 0.7, "mean_states_per_eV_per_atom_in_ranges_from_the_fermi_level": {"−1.5 to 0 eV": 0.59, "−0.3 to 0 eV": 0.73, "0 to 0.3 eV": 0.71, "0 to 1.5 eV": 0.85}, "shares_at_the_fermi_level_percent": {"Y 4d": 71, "Ni 3d": 8, "Se 4p": 2, "the rest": 18}, "states_at_the_fermi_level_per_eV_per_atom_of_its_element": {"Y 4d": 0.9, "Ni 3d": 0.26, "Se 4p": 0.071}}, "structure": {"cell": {"a": 14.873, "b": 7.466, "c": 7.468}, "sites": [["Y", "4a", 0, 0, 0], ["Y", "16g", 0.1263, 0.1603, 0.3423], ["Ni", "8f", 0, 0.1322, 0.6306], ["Se", "8d", 0.2044, 0, 0]], "relaxed_in": "r²SCAN", "starting_structure": "a calculated one from the Alexandria database"}, "ground_state": {"method": "r²SCAN", "program": "our DFT code", "energy_above_hull_meV_per_atom": 76, "magnetic_order": "none"}, "notes_on_the_results": {"notes": ["Within 1.5 eV of the Fermi level the density of states, per eV and atom and averaged over about 0.1 eV, is highest (1.18) at +1.20 eV. Within 1.5 eV of the Fermi level it is lowest (0.12) at −1.25 eV."]}, "run_times": {"this_property": ["Our DFT code, r²SCAN single point with density of states (18 atoms, 180 k-points, 900-point k-mesh for the density of states): 94 s on 16 vCPUs (Intel Xeon)."]}}